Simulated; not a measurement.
{"formula": "Ni2RhCu", "space_group": "Cm", "property": "Bader charges", "method": {"name": "r²SCAN, with Bader's analysis of the density", "program": "our DFT code", "known_error": "In our tests on over 100 crystals, our DFT code's and VASP's mean charges of an element differed by 0.01 e in the median, and by about 0.3 e at most, in perchlorates, where our DFT code's match a calculation with all the electrons."}, "notes": ["Sites are numbered by element in the order of the structure's list, and are given only where an element's atoms differ by 0.05 e or more.", "A Bader charge is not an oxidation state: in a salt it's usually smaller, and in an alloy it also counts how the atoms share the space.", "Our own script averages the atoms' charges, and gives any maximum of the density on a bond between two like atoms of a non-metal or metalloid to those atoms.", "Electrons between the atoms, as in an electride, count as an atom's unless the density has a maximum there.", "The remaining notes are on the crystal's structure and ground state.", "r²SCAN can give a metal moments that are too large, or that the real one lacks, and can choose the wrong order."], "values": {"mean_charges_e": {"Ni": 0.09, "Rh": -0.29, "Cu": 0.11}, "charges_of_unlike_sites_e": {"Ni1": 0.06, "Ni2": 0.12}, "mean_basin_volumes_Å3": {"Ni": 10.8, "Rh": 14.5, "Cu": 10.8}}, "structure": {"cell": {"a": 8.416, "b": 2.579, "c": 4.396, "beta": 100.78}, "sites": [["Ni", "2a", 0, 0, 0], ["Ni", "2a", 0.2542, 0, 0.7484], ["Rh", "2a", 0.5048, 0, 0.5046], ["Cu", "2a", 0.7496, 0, 0.2347]], "relaxed_in": "r²SCAN", "starting_structure": "a calculated one from the Alexandria database"}, "ground_state": {"method": "r²SCAN", "program": "our DFT code", "energy_above_hull_meV_per_atom": 44, "magnetic_order": "ferromagnetic"}, "run_times": {"this_property": ["Our DFT code, r²SCAN single point with Bader charges (4 atoms, 5,184 k-points, spin-polarised): 3.0 min on 16 vCPUs (Intel Xeon)."]}}